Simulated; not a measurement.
{"material": "amorphous SiO₂/largely crystalline HfO₂ with an oxide layer of Sr, at 10.9×10¹⁴ cations/cm²", "family": "thinner and thicker dipole layers between amorphous silica and largely crystalline hafnia", "design": {"dopant": "Sr", "codopant": null, "share": 50, "cations": 12}, "added_cations_1e14_per_cm2": {"Sr": 10.88}, "method": "Learned potentials made this structure. NEP89 quenched the two films, and PET-MAD relaxed them, and then, with every mass set to 25 u, melted the middle of the stack at 5000 K, held it at 3200 K for 4.5 ps, cooled it to 1400 K in 9 ps and then to 100 K, and relaxed it. r²SCAN at 500 eV (PAW, Γ point, dipole correction) then relaxed it for up to 12 steps, towards 0.12 eV/Å. Atoms tagged 0 stayed where the potentials put them, and those tagged 2 moved as one body. The undoped stacks' and crystalline oxides' values were calculated beforehand in the DFT code, with the same PAW files. A threshold shift is the vacuum step of a blank, which is the same stack with a layer of HfO₂, less this stack's. The blank's layer has as many cations as this one. What HSE06 adds to the blank is taken from a blank with eight. No cell was tested for whether bonds still join the silica to the hafnia.", "check_against_measurements": "At this dose the method failed its check. With La, Al and Y, mean shifts from the blank were 0.37 V off, where predicting no shift gives 0.29, though the three came out in the measured order. From the stack with no layer, which wasn't the check's zero, they were 0.20 V off. The measured values were interpolated or scaled from other doses, and the other elements and quantities are unchecked at this one. Measured with Sr alone, in other stacks: the most negative of five caps of unknown dose (Kirsch et al., Applied Physics Letters, 2008), whose shifts were 0.25 to 0.6 V in size (Sivasubramani et al., VLSI Symposium 2007).", "limits": "There is no silicon channel, gate metal or fixed charge, and the layer was put at the interface by hand. The potentials have no explicit long-range electrostatics. PET-MAD's energies favour large dipoles more than r²SCAN's do, so it probably exaggerates differences between layers. The slab's free faces can set its gap. The melt's height is fixed by an assumed volume for each oxide, which the added thickness mostly repeats.", "note": "This is one small glass. Its step scatters from glass to glass by 0.6 to 1.2 V, depending on the layer, so only the mean of many is a prediction. A state's shares are as the DFT code divides it among the atoms, and another division would give other shares.", "zero_of_the_shifts": "The blank only adds HfO₂ to HfO₂, which should shift nothing, yet its vacuum step lies 0.41 ± 0.05 V from that of the stack with no layer, for an unknown cause. So the zero of these shifts is unsure by about that much, and those from the blank were mostly more negative than the measured ones.", "threshold_shift_of_all_cells_V": {"mean": -1.608, "standard_error": 0.092, "cells": 128, "mean_from_the_stack_with_no_layer": -1.198}, "r2SCAN": {"vacuum_step_hafnia_less_silica_eV": 0.454, "slab_gap_eV": 3.692, "highest_filled_state_shares": {"O": 0.94, "Si": 0.0, "Hf": 0.05, "Sr": 0.0}, "lowest_empty_state_shares": {"O": 0.63, "Si": 0.19, "Hf": 0.04, "Sr": 0.14}, "threshold_shift_V": -2.004, "largest_force_left_eV_per_angstrom": 0.085, "dopants": {"Sr": {"effective_coordination_number": 5.16, "oxygen_bond_angstrom": 2.512, "share_of_its_oxygens_on_Si": 0.56, "share_of_its_oxygens_on_Hf": 0.44}}, "Si_O_Si_bridges": 40, "oxygens_on_one_Si": 16, "O_O_bonds": 0}, "structure_from_the_learned_potentials": {"cell_angstrom": [10.5, 10.5, 31.0], "elements": "O Si O Si O O O Si O O Si Si O O Si Si O Si O Si O O O O O O Si O O Si Si O Si O O O O O O O O O Si O Si Si Si Si O O O O O O O O Si Si O O O O Si Si O O Si O O O O Si O O Hf O Hf O O O O O O O Hf Hf O Hf O O O O O O O O O O O Hf O Hf O O O Hf Hf O Hf O Hf O O O O Hf O O O O O Hf Hf Hf O Hf O Hf O O O O O Hf Hf O Hf Hf Hf O Hf O Hf O Sr Sr Sr O O Sr O O O Sr Sr Sr O Sr O O Sr Sr O Sr O O Sr O", "tags": "100110101110011100010110001110011100100000011001011110001000101100111110121121111111111222122111222222212111222122212121222111112221211222211122111111111111111111111111", "positions_angstrom": [[2.257, 2.08, 12.89], [8.084, 5.656, 6.861], [2.458, 1.23, 8.057], [9.189, 9.057, 16.497], [4.237, 6.456, 10.231], [4.621, 7.228, 5.766], [2.558, 2.651, 10.115], [8.967, 0.831, 7.445], [3.522, 8.412, 12.012], [5.901, 8.414, 10.9], [2.629, 3.091, 11.735], [7.81, 8.662, 7.062], [7.625, 8.585, 8.695], [8.205, 6.52, 10.928], [2.054, 7.73, 12.505], [6.753, 9.349, 9.868], [8.011, 5.58, 8.489], [2.859, 3.557, 6.028], [8.404, 7.239, 6.534], [8.618, 6.538, 12.52], [5.014, 1.647, 7.504], [8.974, 8.068, 13.055], [9.971, 3.275, 12.888], [6.356, 9.006, 6.43], [0.539, 3.223, 8.225], [4.599, 8.04, 8.229], [5.409, 2.178, 11.572], [9.598, 4.363, 10.478], [5.297, 6.544, 12.702], [5.016, 5.669, 6.18], [3.93, 6.607, 8.655], [7.486, 10.446, 10.737], [1.221, 7.371, 9.508], [2.089, 6.846, 13.798], [9.648, 1.973, 6.496], [4.716, 5.544, 7.758], [0.846, 0.674, 10.784], [10.43, 6.488, 9.213], [6.643, 5.344, 6.096], [5.637, 10.237, 9.019], [2.336, 6.854, 8.413], [2.965, 3.714, 7.639], [6.07, 1.26, 8.65], [6.673, 2.536, 12.488], [4.779, 7.362, 11.494], [10.417, 3.417, 6.707], [4.815, 8.59, 6.7], [9.945, 9.304, 12.502], [9.85, 0.458, 8.74], [9.674, 9.156, 10.905], [5.376, 10.063, 14.911], [7.841, 9.332, 15.525], [1.61, 7.14, 11.046], [3.967, 4.629, 5.433], [7.546, 1.38, 8.003], [0.984, 8.976, 9.305], [6.315, 9.768, 16.187], [3.644, 0.997, 6.915], [3.87, 9.921, 6.485], [9.304, 4.615, 6.476], [4.269, 3.4, 11.838], [1.226, 3.705, 5.724], [9.055, 5.764, 9.745], [0.006, 4.403, 11.918], [8.76, 9.914, 6.657], [3.258, 1.998, 5.668], [0.047, 10.128, 9.936], [6.628, 0.688, 16.957], [5.87, 2.217, 9.953], [7.883, 5.763, 13.675], [9.368, 0.162, 13.102], [2.073, 2.758, 8.592], [4.323, 3.97, 16.286], [3.246, 9.162, 23.745], [8.184, 3.913, 20.321], [7.055, 7.72, 19.829], [1.494, 8.048, 24.031], [6.952, 10.389, 19.76], [9.652, 0.396, 19.56], [1.883, 3.179, 18.337], [8.522, 7.88, 21.936], [3.412, 4.883, 20.299], [5.01, 2.424, 21.791], [1.589, 2.598, 21.862], [1.648, 4.001, 20.397], [3.307, 0.998, 21.428], [2.189, 1.553, 15.891], [10.245, 0.135, 25.134], [8.493, 4.232, 25.56], [4.992, 4.232, 25.567], [6.432, 4.942, 20.35], [8.496, 1.426, 25.509], [1.496, 9.486, 25.557], [4.984, 7.382, 21.776], [9.532, 2.07, 17.286], [1.356, 5.395, 21.737], [10.244, 9.162, 23.744], [8.493, 9.484, 25.56], [4.994, 6.675, 25.51], [3.246, 5.382, 25.136], [10.241, 1.385, 23.549], [3.246, 0.131, 25.136], [1.491, 6.676, 25.502], [8.386, 2.603, 21.893], [1.49, 1.428, 25.506], [10.218, 1.256, 21.376], [6.845, 6.566, 21.427], [8.471, 4.603, 18.347], [6.744, 0.133, 25.136], [3.247, 3.912, 23.745], [8.492, 2.797, 24.034], [3.533, 1.293, 19.51], [6.74, 3.913, 23.746], [3.246, 1.385, 23.554], [4.995, 9.483, 25.563], [10.244, 3.843, 17.965], [6.739, 6.636, 23.554], [2.976, 7.659, 19.603], [6.742, 9.164, 23.744], [0.51, 5.329, 19.25], [10.244, 6.634, 23.549], [8.493, 8.048, 24.033], [6.743, 5.381, 25.138], [10.346, 6.719, 21.428], [8.73, 5.437, 21.458], [8.044, 0.991, 18.3], [1.498, 7.869, 21.961], [2.524, 3.365, 16.455], [1.497, 4.234, 25.559], [3.245, 6.636, 23.552], [4.998, 1.426, 25.512], [7.087, 2.306, 19.585], [8.496, 6.673, 25.504], [3.093, 6.686, 21.304], [8.56, 9.163, 20.239], [10.245, 3.91, 23.744], [4.994, 8.045, 24.035], [1.496, 2.796, 24.032], [10.245, 5.382, 25.133], [8.544, 0.04, 21.777], [6.611, 1.075, 21.452], [10.112, 7.922, 19.825], [4.993, 2.795, 24.036], [6.743, 1.387, 23.552], [4.88, 3.352, 19.168], [1.124, 7.303, 18.166], [5.742, 4.569, 13.771], [4.73, 0.76, 11.942], [9.542, 7.456, 16.552], [3.287, 0.256, 14.056], [4.956, 10.348, 21.56], [1.413, 0.237, 21.018], [8.514, 9.381, 17.962], [7.415, 6.813, 17.691], [10.425, 1.596, 14.757], [8.761, 1.935, 11.234], [5.798, 8.592, 17.148], [3.137, 10.44, 10.313], [0.746, 4.407, 16.23], [10.163, 5.912, 12.439], [1.307, 0.677, 18.349], [0.024, 6.177, 14.789], [1.048, 9.037, 12.83], [6.872, 9.918, 13.074], [1.617, 4.375, 11.692], [0.003, 9.927, 16.219], [4.936, 9.079, 19.416], [10.177, 2.953, 19.948]]}, "structure_after_r2SCAN": {"cell_angstrom": [10.5, 10.5, 31.0], "elements": "O Si O Si O O O Si O O Si Si O O Si Si O Si O Si O O O O O O Si O O Si Si O Si O O O O O O O O O Si O Si Si Si Si O O O O O O O O Si Si O O O O Si Si O O Si O O O O Si O O Hf O Hf O O O O O O O Hf Hf O Hf O O O O O O O O O O O Hf O Hf O O O Hf Hf O Hf O Hf O O O O Hf O O O O O Hf Hf Hf O Hf O Hf O O O O O Hf Hf O Hf Hf Hf O Hf O Hf O Sr Sr Sr O O Sr O O O Sr Sr Sr O Sr O O Sr Sr O Sr O O Sr O", "tags": "100110101110011100010110001110011100100000011001011110001000101100111110121121111111111222122111222222212111222122212121222111112221211222211122111111111111111111111111", "positions_angstrom": [[2.288, 2.05, 12.811], [8.084, 5.656, 6.861], [2.458, 1.23, 8.057], [9.437, 9.432, 16.397], [4.279, 6.463, 10.222], [4.621, 7.228, 5.766], [2.599, 2.692, 10.095], [8.967, 0.831, 7.445], [3.598, 8.43, 11.963], [5.967, 8.416, 10.891], [2.68, 3.121, 11.716], [7.81, 8.662, 7.062], [7.625, 8.585, 8.695], [8.254, 6.558, 10.946], [2.123, 7.791, 12.465], [6.774, 9.375, 9.862], [8.011, 5.58, 8.489], [2.859, 3.557, 6.028], [8.404, 7.239, 6.534], [8.717, 6.614, 12.527], [5.014, 1.647, 7.504], [9.096, 8.144, 13.057], [10.02, 3.324, 12.852], [6.356, 9.006, 6.43], [0.539, 3.223, 8.225], [4.599, 8.04, 8.229], [5.463, 2.234, 11.554], [9.633, 4.395, 10.475], [5.373, 6.573, 12.701], [5.016, 5.669, 6.18], [3.93, 6.607, 8.655], [7.51, 10.5, 10.686], [1.224, 7.376, 9.504], [2.145, 6.944, 13.774], [9.648, 1.973, 6.496], [4.716, 5.544, 7.758], [0.896, 0.735, 10.708], [10.43, 6.488, 9.213], [6.643, 5.344, 6.096], [5.637, 10.237, 9.019], [2.336, 6.854, 8.413], [2.965, 3.714, 7.639], [6.07, 1.26, 8.65], [6.756, 2.621, 12.403], [4.843, 7.365, 11.48], [10.417, 3.417, 6.707], [4.815, 8.59, 6.7], [10.039, 9.4, 12.497], [9.85, 0.458, 8.74], [9.698, 9.238, 10.914], [5.608, 10.418, 14.86], [8.082, 9.745, 15.448], [1.655, 7.163, 11.028], [3.967, 4.629, 5.433], [7.546, 1.38, 8.003], [0.984, 8.976, 9.305], [6.58, 10.21, 16.131], [3.644, 0.997, 6.915], [3.87, 9.921, 6.485], [9.304, 4.615, 6.476], [4.307, 3.429, 11.836], [1.226, 3.705, 5.724], [9.058, 5.777, 9.751], [0.064, 4.457, 11.905], [8.76, 9.914, 6.657], [3.258, 1.998, 5.668], [0.083, 10.156, 9.919], [6.886, 1.159, 16.842], [5.844, 2.248, 9.916], [7.999, 5.882, 13.716], [9.477, 0.266, 13.072], [2.073, 2.758, 8.592], [4.636, 4.281, 16.062], [3.615, 9.877, 23.595], [8.575, 4.554, 20.095], [7.461, 8.36, 19.68], [1.863, 8.763, 23.88], [7.316, 11.008, 19.659], [10.016, 1.059, 19.426], [2.282, 3.482, 18.181], [8.858, 8.571, 21.792], [3.786, 5.509, 20.109], [5.367, 3.09, 21.586], [1.942, 3.335, 21.665], [2.007, 4.65, 20.098], [3.739, 1.63, 21.328], [2.562, 1.738, 15.848], [10.614, 0.85, 24.983], [8.862, 4.948, 25.409], [5.361, 4.947, 25.416], [6.84, 5.643, 20.023], [8.865, 2.142, 25.358], [1.865, 10.202, 25.407], [5.342, 7.994, 21.545], [9.81, 2.459, 17.036], [1.612, 6.113, 21.322], [10.612, 9.878, 23.594], [8.862, 10.2, 25.409], [5.363, 7.39, 25.359], [3.614, 6.097, 24.985], [10.61, 2.1, 23.398], [3.615, 0.847, 24.986], [1.86, 7.391, 25.352], [8.748, 3.31, 21.724], [1.859, 2.143, 25.355], [10.59, 1.953, 21.228], [7.22, 7.207, 21.244], [8.868, 5.066, 18.066], [7.113, 0.848, 24.985], [3.616, 4.628, 23.594], [8.861, 3.512, 23.883], [4.022, 1.673, 19.38], [7.109, 4.628, 23.596], [3.615, 2.101, 23.403], [5.364, 10.198, 25.412], [10.607, 4.224, 17.708], [7.108, 7.351, 23.403], [3.283, 8.336, 19.433], [7.111, 9.879, 23.593], [1.088, 5.786, 18.596], [10.613, 7.35, 23.399], [8.862, 8.763, 23.883], [7.112, 6.096, 24.987], [10.686, 7.498, 21.348], [9.133, 6.131, 21.16], [8.351, 1.552, 18.13], [1.89, 8.557, 21.823], [2.86, 3.59, 16.285], [1.866, 4.949, 25.409], [3.614, 7.351, 23.401], [5.366, 2.141, 25.361], [7.459, 2.925, 19.423], [8.864, 7.389, 25.353], [3.434, 7.336, 21.104], [8.94, 9.816, 20.09], [10.614, 4.626, 23.594], [5.363, 8.76, 23.884], [1.865, 3.512, 23.882], [10.614, 6.097, 24.982], [8.928, 0.721, 21.644], [7.023, 1.733, 21.322], [10.523, 8.591, 19.674], [5.362, 3.51, 23.886], [7.112, 2.102, 23.401], [5.23, 3.88, 19.057], [1.456, 7.95, 17.926], [5.916, 4.614, 13.847], [4.813, 0.806, 11.938], [9.651, 7.818, 16.52], [3.443, 0.338, 14.082], [5.377, 10.999, 21.542], [1.794, 0.929, 20.937], [8.88, 9.99, 17.837], [7.542, 7.161, 17.653], [10.71, 1.799, 14.683], [8.837, 1.964, 11.237], [6.065, 9.052, 17.11], [3.17, 10.491, 10.386], [1.064, 4.467, 15.878], [10.245, 5.964, 12.432], [1.798, 1.011, 18.388], [0.084, 6.379, 14.822], [1.151, 9.128, 12.738], [6.996, 9.967, 13.042], [1.674, 4.409, 11.685], [0.344, 10.112, 16.017], [5.299, 9.733, 19.356], [10.528, 3.617, 19.752]]}, "run_times": ["melt and quench of 2 cells with the learned potential PET-MAD, 64 runs (168 atoms): 3,206 to 5,577 s each on 4 vCPUs (AMD EPYC, Intel Xeon).", "r²SCAN relaxation, 128 runs (168 atoms): 98 to 1,326 s each on 16 vCPUs (AMD EPYC, Intel Xeon).", "HSE06 single point, 4 runs (168 atoms): 426 to 1,154 s each on 16 vCPUs (AMD EPYC, Intel Xeon)."]}